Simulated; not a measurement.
{"step": "H in the O vacancy → the vacancy + H on a nearby anion, in a cell of charge +1", "site": "a vacancy of O", "place": "0.4 Å into the amorphous Al₂O₃ from interface 2, amorphous InGa₃Zn₂O₈ over amorphous Al₂O₃", "stack": "amorphous Al₂O₃ on amorphous InGa₃Zn₂O₈", "series": ["the reactions of one O vacancy (at O214, a vacancy of O) in a stack of amorphous Al₂O₃ on amorphous InGa₃Zn₂O₈, by the reagent", "the step H in the O vacancy → the vacancy + H on a nearby anion, in a cell of charge +1, at the O vacancy of amorphous Al₂O₃ in a stack of amorphous Al₂O₃ on amorphous InGa₃Zn₂O₈, by its depth at interface 2, amorphous InGa₃Zn₂O₈ over amorphous Al₂O₃", "H in the O vacancy → the vacancy + H on a nearby anion, in a cell of charge +1, at the vacancy that O214 leaves in a stack of amorphous Al₂O₃ on amorphous InGa₃Zn₂O₈, and in stacks made from the same glass, by the channel's share of In among In and Ga"], "model": "The clean cell has 270 atoms and is 11.0 × 11.0 Å in the plane. It repeats 14 Å of amorphous InGa₃Zn₂O₈ and 11 Å of amorphous Al₂O₃, with no vacuum. The periodic stack has 14 Å of amorphous InGa₃Zn₂O₈ and 11 Å of amorphous Al₂O₃, with two abrupt interfaces and no hydrogen. Both glasses were melted and quenched together, with walls to keep their cations from mixing, on the learned potential NEP89, and then annealed on the learned potential PET-MAD, while a restraint kept the layers from polarising along the normal. This one was chosen from 8 that r²SCAN relaxed, by their energies, gaps, built-in fields and odd coordinations. It was quenched as InGaZnO₄, and Ga then replaced half of the In, evenly in depth and on the sites with fewer neighbours. r²SCAN aged it by keeping whichever of 1022 local disturbances lowered it, and relaxed its atoms and its period at a fixed area. The glass rearranged on that replacement, with atoms moving by up to 2.2 Å, so a site may have other neighbours than in the InGaZnO₄ stack. It is one model of many possible local structures.", "method": "Plane-wave PAW DFT in our DFT code, with waves that fade out about a cutoff of 510 eV and end at 561, the one k-point (¼, ¼, ¼) and 0.01 eV of Gaussian smearing. A model of springs sketched routes for this step, with its possible partners and the sides from which they meet. A learned potential followed those, and proposed 4 routes. The meta-GGA r²SCAN took a single point at each one's top, and relaxed the ends of the lowest 3, with all atoms free in a fixed lattice. It ran a climbing-image nudged elastic band of five inner images on 1 of them. The screened hybrid HSE06 then relaxed that route's ends and band again. The values in the double range-separated hybrid HISS are single points on HSE06's structures. A charge's periodic images are removed by this study's own solution of Komsa and Pasquarello's model for layered dielectrics. A band edge is the bulk's in the same functional, lined up by the potential in its layer. Every functional's start, top and end were solved with a search for lower electronic states. This is one step at one site of one model, and another mechanism can be lower. The energies have no vibrations, tunnelling or temperature.", "known_errors": "Against 10 measured activation energies of H₂'s reaction with dangling bonds and of the H's loss, with zero-point terms, HSE06 was 0.35 eV off on average (16% of their size). That missed our marks, but beat predicting no change between like cases. The others' mean misses were: HISS 0.36 eV (17%), r²SCAN 0.39 eV (18%). At the Si and Ge of a channel, its barriers counted from H₂ in the gas were on average 0.33 eV too low (21%), and its energies to free an H atom 0.48 eV too high (18%). Some of the measured barriers count from H₂ dissolved in the oxide, which could move that first error by 0.1 eV (6%) either way. Those are all in Si, SiGe, SiC or SiO₂, and no other material's, passivant's or step's energy was checked. In 162 cases drawn at random, a wider search from another seed found a top over 0.1 eV lower in r²SCAN for 11, by up to 1.05 eV (65% of its barrier). In 124 cases, VASP's r²SCAN barrier on the same structures differed by 0.01 eV on average (0.9%).", "notes": ["In r²SCAN another route's end, with the products placed otherwise, lies 0.59 eV under this one's, so the barrier from there is that much higher."], "conventions": "The reaction energy is the end's less the start's. Each is this route's own local minimum, with the reactants or the products side by side, and their lowest form can lie well under it. Atoms keep their numbers in the clean stack, but for added ones and the site's own H, which follow those, and z runs across the layers. Each near atom is given in one periodic image, so a bond may cross the cell's edge. An IAO charge is an atom's charge in our DFT code's intrinsic atomic orbitals. This thin cell's gap is wider than the bulk's, so it can hold a carrier on atoms that it would leave in a thick layer.", "bonds_in_HSE06": {"broken": ["Ga28–O94", "Zn49–O88", "Al177–H271"], "formed": ["Zn46–O136", "Zn49–O80", "O94–H271"]}, "barrier_eV": {"HSE06": 1.78, "HISS": 1.87, "r²SCAN": 1.78}, "reverse_barrier_eV": {"HSE06": 0.37, "HISS": 0.37, "r²SCAN": 0.28}, "reaction_energy_eV": {"HSE06": 1.41, "HISS": 1.5, "r²SCAN": 1.49}, "agreement_of_the_functionals": {"spread_of_the_barrier": "0.09 eV, or 5% of HSE06's barrier", "all_give_the_reaction_energy_one_sign": true}, "paths": {"HSE06": {"distance_along_it_angstrom": [0.0, 0.73, 1.47, 2.1, 2.87, 3.29, 3.71], "uncorrected_energy_eV": [0.0, 0.08, 0.39, 0.74, 1.75, 1.42, 1.38], "lengths_angstrom": {"Ga28–O94": [1.98, 2.06, 2.73, 3.05, 2.89, 2.93, 3.0], "Ga28–H271": [1.83, 1.78, 1.7, 1.64, 1.77, 2.03, 2.09], "Zn46–O136": [2.58, 2.3, 2.19, 2.18, 2.21, 2.23, 2.23], "Zn49–O80": [2.68, 2.29, 2.24, 2.2, 2.17, 2.14, 2.09], "Zn49–O88": [2.1, 2.38, 2.42, 2.43, 2.43, 2.47, 2.56], "O94–H271": [2.39, 2.36, 2.43, 2.17, 1.33, 1.01, 0.99], "Al148–H271": [2.58, 2.57, 2.61, 2.52, 2.25, 2.19, 2.2], "Al177–H271": [1.68, 1.68, 1.75, 2.0, 2.55, 2.77, 2.9]}}, "r²SCAN": {"distance_along_it_angstrom": [0.0, 0.66, 1.38, 2.14, 2.84, 3.21, 3.6], "uncorrected_energy_eV": [0.0, 0.07, 0.41, 0.9, 1.76, 1.51, 1.46], "lengths_angstrom": {"Ga28–O94": [1.98, 2.06, 2.7, 3.09, 2.9, 2.92, 2.99], "Ga28–H271": [1.81, 1.77, 1.69, 1.62, 1.75, 1.99, 2.05], "Zn46–O136": [2.61, 2.35, 2.22, 2.21, 2.25, 2.26, 2.28], "Zn49–O80": [2.56, 2.27, 2.21, 2.19, 2.18, 2.15, 2.11], "Zn49–O88": [2.14, 2.36, 2.41, 2.41, 2.4, 2.42, 2.5], "O94–H271": [2.4, 2.37, 2.44, 2.11, 1.33, 1.02, 1.0], "Al148–H271": [2.58, 2.57, 2.61, 2.49, 2.25, 2.19, 2.2], "Al177–H271": [1.68, 1.68, 1.75, 2.12, 2.6, 2.78, 2.9]}}}, "hydrogen's_vibrations_in_r²SCAN": {"moving_atoms_with_all_others_held": ["H271"], "harmonic_modes_per_cm": {"start": [840, 976, 1716], "top": ["1064i", 1035, 1238], "end": [901, 1029, 2831]}, "zero_point_energy_to_add_eV": {"barrier": {"H": -0.078, "D": -0.055}, "reverse_barrier": {"H": -0.154, "D": -0.109}, "reaction_energy": {"H": 0.076, "D": 0.054}}}, "rates": {"about": "Estimates as (kT/h) exp(−barrier/kT), with any zero-point term above, and with no entropy or tunnelling. They are for atoms that already lie as at that end, so the supply of a reactant isn't in them. A barrier under 0.15 eV has none, nor has a path with no top between its ends, or an end that is held or that lies over a dip. The isotope ratio is from the harmonic partition functions of the modes above. An error of 0.1 eV is a factor of 18 at 125 °C, and of 6 at 400 °C.", "forward at 125 °C": {"log10_per_second": {"HSE06": -8.6, "HISS": -9.8, "r²SCAN": -8.6}, "spread_in_decades": 1.2, "rate_over_that_with_D_for_every_moving_H": 2.1}, "forward at 400 °C": {"log10_per_second": {"HSE06": 0.4, "HISS": -0.3, "r²SCAN": 0.4}, "spread_in_decades": 0.7, "rate_over_that_with_D_for_every_moving_H": 1.7}, "reverse at 125 °C": {"log10_per_second": {"HSE06": 10.2, "HISS": 10.2}, "spread_in_decades": 0.0, "rate_over_that_with_D_for_every_moving_H": 3.9}, "reverse at 400 °C": {"log10_per_second": {"HSE06": 11.5, "HISS": 11.5}, "spread_in_decades": 0.0, "rate_over_that_with_D_for_every_moving_H": 2.3}}, "electrons_in_HSE06": {"gap of amorphous InGa₃Zn₂O₈, eV": 2.86, "start": {"iao_charges": {"H271": -0.26, "Al177": 1.27, "Al148": 1.31, "Ga28": 1.03, "In26": 1.22, "O94": -0.9}}, "top": {"iao_charges": {"H271": 0.13, "Al177": 1.23, "Al148": 1.32, "Ga28": 0.71, "In26": 1.21, "O94": -0.92}, "localised orbitals over the valence edge of amorphous InGa₃Zn₂O₈": [{"eV": 0.81, "spin": "both", "filling": 1.0, "largest_shares": {"H271": 0.21, "O94": 0.2, "Ga28": 0.14, "O114": 0.08}}]}, "end": {"iao_charges": {"H271": 0.32, "Al177": 1.13, "Al148": 1.32, "Ga28": 0.59, "In26": 1.2, "O94": -0.82}, "localised orbitals over the valence edge of amorphous InGa₃Zn₂O₈": [{"eV": 0.95, "spin": "both", "filling": 1.0, "largest_shares": {"Ga28": 0.24, "Al177": 0.13, "H271": 0.13, "O114": 0.1}}]}}, "ends_in_HSE06": {"start": [{"atom": "H271", "bonds_angstrom": {"Al177": 1.678, "Ga28": 1.829}, "bond_angles_degrees": [131.1]}, {"atom": "Al177", "bonds_angstrom": {"H271": 1.678, "O222": 1.692, "O194": 1.767, "O267": 1.769}, "bond_angles_degrees": [101.4, 103.7, 103.9, 107.2, 111.3, 126.7]}, {"atom": "Al148", "bonds_angstrom": {"O197": 1.777, "O209": 1.789, "O80": 1.809, "O94": 1.888}, "bond_angles_degrees": [84.4, 90.9, 98.7, 102.9, 143.7, 150.4]}, {"atom": "Ga28", "bonds_angstrom": {"H271": 1.829, "O114": 1.863, "O76": 1.893, "O77": 1.952, "O94": 1.978}}, {"atom": "In26", "bonds_angstrom": {"O80": 2.086, "O69": 2.134, "O198": 2.135, "O93": 2.152, "O76": 2.26}}, {"atom": "O94", "bonds_angstrom": {"Al148": 1.888, "Ga28": 1.978, "Al155": 1.985, "Zn49": 2.033}, "bond_angles_degrees": [90.7, 96.0, 103.1, 118.0, 118.9, 119.1]}], "end": [{"atom": "H271", "bonds_angstrom": {"O94": 0.992}}, {"atom": "Al177", "bonds_angstrom": {"O222": 1.736, "O267": 1.779, "O194": 1.78}, "bond_angles_degrees": [103.9, 111.8, 119.5]}, {"atom": "Al148", "bonds_angstrom": {"O209": 1.729, "O197": 1.755, "O80": 1.825, "O94": 1.871}, "bond_angles_degrees": [87.2, 89.0, 90.3, 108.8, 131.9, 158.6]}, {"atom": "Ga28", "bonds_angstrom": {"O114": 1.878, "O76": 1.952, "O77": 1.958}, "bond_angles_degrees": [81.2, 95.2, 131.0]}, {"atom": "In26", "bonds_angstrom": {"O69": 2.119, "O198": 2.123, "O80": 2.155, "O93": 2.182, "O76": 2.202, "O87": 2.444}}, {"atom": "O94", "bonds_angstrom": {"H271": 0.992, "Al148": 1.871, "Al155": 2.002, "Zn49": 2.066}, "bond_angles_degrees": [92.1, 95.5, 102.9, 105.6, 106.3, 147.7]}]}, "near_atoms_in_HSE06_angstrom": {"start": {"H271": [-0.5, -1.34, -0.2], "O94": [0.75, 0.63, 0.3], "Ga28": [-0.95, -0.07, 1.03], "Al148": [1.94, -0.59, -0.5], "Al177": [-1.15, -1.7, -1.71], "Zn49": [1.87, 0.94, 1.98], "O80": [2.03, -1.56, 1.03], "O99": [-0.49, 2.21, -1.44], "O197": [1.41, -0.42, -2.19], "Al155": [0.88, 2.55, -0.17], "Al152": [0.22, 0.93, -2.71], "O267": [-1.32, -0.17, -2.58], "O76": [-0.58, -1.37, 2.34], "O77": [-1.57, 1.36, 2.2], "O114": [-2.65, 0.16, 0.29], "O88": [0.78, 2.72, 1.76], "In26": [0.63, -3.05, 1.43], "O222": [-0.27, -3.05, -2.22], "O194": [-2.81, -2.13, -1.29], "O120": [2.62, 2.27, -0.6], "O209": [3.67, -1.02, -0.67], "O93": [-1.42, -3.61, 1.13], "Zn46": [-3.07, 2.07, 0.74], "O69": [1.5, -4.11, -0.2], "Ga32": [4.01, -1.87, 0.99], "O67": [-3.23, -1.21, 3.16], "O136": [-5.32, 2.62, -0.38]}, "top, those over 0.1 Å from the start": {"H271": [0.0, 0.0, 0.0], "O94": [1.12, 0.71, -0.03], "Ga28": [-1.34, -0.27, 1.13], "Al148": [2.02, -0.72, -0.65], "Al177": [-1.16, -1.6, -1.61], "Zn49": [1.85, 0.52, 1.83], "O197": [1.47, -0.44, -2.3], "Al155": [0.99, 2.62, -0.23], "O76": [-0.68, -1.49, 2.46], "O77": [-1.63, 1.26, 2.24], "O114": [-3.05, 0.11, 0.51], "O88": [0.73, 2.67, 1.62], "O222": [-0.15, -2.89, -2.07], "O120": [2.76, 2.62, -0.63], "O209": [3.68, -1.25, -0.72], "Zn46": [-3.39, 2.04, 0.66], "Ga32": [4.01, -1.99, 0.99]}, "end, those over 0.1 Å from the start": {"H271": [0.3, 0.41, -0.01], "O94": [1.22, 0.78, -0.04], "Ga28": [-1.34, -0.36, 1.05], "Al148": [2.02, -0.8, -0.66], "Al177": [-1.14, -1.61, -1.51], "Zn49": [1.92, 0.47, 1.88], "O80": [1.98, -1.44, 1.05], "O197": [1.46, -0.46, -2.29], "Al155": [1.0, 2.76, -0.26], "O76": [-0.68, -1.52, 2.48], "O77": [-1.59, 1.21, 2.19], "O114": [-3.09, 0.09, 0.53], "O88": [0.72, 2.72, 1.58], "In26": [0.61, -3.03, 1.53], "O222": [-0.13, -2.93, -2.03], "O120": [2.76, 2.72, -0.63], "O209": [3.67, -1.31, -0.73], "Zn46": [-3.37, 2.03, 0.65], "O69": [1.55, -3.94, -0.14], "Ga32": [4.03, -2.01, 0.99]}}, "run_times": ["r²SCAN relaxation in our DFT code (270 atoms): 85 s on 16 vCPUs (AMD EPYC).", "r²SCAN single point with a search for lower states in our DFT code, 4 runs (270 atoms): 137 to 227 s each on 16 vCPUs (AMD EPYC).", "sketches of the reaction's routes from a model of springs: 5 s on 2 vCPUs (AMD EPYC).", "searches for saddles and their ends with a learned potential, and not DFT (270 atoms): 42 s on one shared H100.", "r²SCAN single point in our DFT code, 4 runs (270 atoms): 58 to 63 s each on 16 vCPUs (AMD EPYC).", "r²SCAN relaxation of a reaction's end in our DFT code, 6 runs (270 atoms): 149 to 238 s each on 16 vCPUs (AMD EPYC, Intel Xeon).", "r²SCAN elastic band in our DFT code (270 atoms): 1,066 s on 16 vCPUs (AMD EPYC).", "HSE06 relaxation in our DFT code (270 atoms): 25 s on one H200.", "HSE06 single point with a search for lower states in our DFT code (270 atoms): 588 s on 32 vCPUs (AMD EPYC).", "HSE06 relaxation of a reaction's end in our DFT code (270 atoms): 14 s on one H200.", "HSE06 relaxation of a reaction's end in our DFT code (270 atoms): 18 s on one H100.", "HSE06 elastic band in our DFT code (270 atoms): 97 s on one H200.", "HSE06 single point with a search for lower states in our DFT code, 2 runs (270 atoms): 39 to 41 s each on one H200.", "HSE06 single point with a search for lower states in our DFT code (270 atoms): 38 s on one H100.", "HISS single point with a search for lower states in our DFT code, 2 runs (270 atoms): 69 to 72 s each on one H100.", "HISS single point with a search for lower states in our DFT code (270 atoms): 559 s on 32 vCPUs (AMD EPYC).", "HISS single point with a search for lower states in our DFT code (270 atoms): 70 s on one H200.", "r²SCAN displacements of hydrogen in our DFT code, 3 runs (270 atoms): 233 to 306 s each on 16 vCPUs (AMD EPYC, Intel Xeon)."]}